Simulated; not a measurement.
{"formula": "Lu2V2O7", "space_group": "P1", "property": "band gap", "method": {"name": "HSE06, without phonons or spin–orbit coupling", "program": "dft", "known_error": "In our tests on seven magnetic oxides of Ti or V, HSE06's gap was 0.9 to 2.2 eV wider than the measured one."}, "notes": ["The least direct gap is taken within one spin.", "HSE06's band edges were sought on its k-mesh, at points where the ground state's bands lie at or near their edges, and where its own levels pointed to a narrower gap. So a place that symmetry doesn't fix is usually taken from those bands, and is only rough.", "HSE06 can hold up moments and open a false gap in a compound that is really a metal, as many with one d electron or a mixed valence are.", "Coordinates of k are in the reciprocal axes of the conventional cell.", "The remaining notes are on the crystal's structure and ground state.", "The crystal's structure is within 0.1 Å of space group P-1.", "r²SCAN+U can choose the wrong magnetic order, or give one to a crystal that really has none.", "With a U, an order of the d orbitals can distort a crystal far more than it really does."], "caution": "The crystal's structure or ground state is in some doubt; see the notes after the results.", "structure": {"cell": {"a": 5.667, "b": 7.197, "c": 8.057, "alpha": 84.3, "beta": 81.08, "gamma": 70.83}, "sites": [["Lu", "1a", 0, 0, 0], ["Lu", "1a", 0.0175, 0.4924, 0.5005], ["Lu", "1a", 0.6219, 0.8105, 0.8109], ["Lu", "1a", 0.64, 0.3031, 0.3127], ["V", "1a", 0.0523, 0.4843, 0.0976], ["V", "1a", 0.0926, 0.9655, 0.5633], ["V", "1a", 0.5417, 0.3391, 0.7522], ["V", "1a", 0.5778, 0.8231, 0.2194], ["O", "1a", 0.2412, 0.9524, 0.7467], ["O", "1a", 0.2643, 0.4499, 0.2603], ["O", "1a", 0.3076, 0.4206, 0.9065], ["O", "1a", 0.3347, 0.8804, 0.4043], ["O", "1a", 0.3751, 0.8512, 0.0591], ["O", "1a", 0.3978, 0.3476, 0.5732], ["O", "1a", 0.7085, 0.0951, 0.8165], ["O", "1a", 0.709, 0.5104, 0.7255], ["O", "1a", 0.7201, 0.0097, 0.2338], ["O", "1a", 0.7596, 0.5721, 0.3053], ["O", "1a", 0.8716, 0.737, 0.0092], ["O", "1a", 0.9143, 0.2884, 0.0838], ["O", "1a", 0.9286, 0.7866, 0.5938], ["O", "1a", 0.9301, 0.2119, 0.4943]], "relaxed_in": "r²SCAN+U (U = 1 eV on V)", "starting_structure": "a calculated one from the Alexandria database"}, "values": {"band_gap_eV": 1.7, "gap_type": "indirect", "valence_top_at": "zone-boundary point k = (0.5, 0.5, 0.5)", "conduction_bottom_at": "zone-boundary point k = (0, 0.5, 0.5)", "least_direct_gap_eV": 1.81, "least_direct_gap_at": "near k = (0.09, 0.48, 0.2)", "sizes_of_the_largest_moments_within_atomic_spheres_μB": {"V": 1.34}}, "measured": ["Measured on Lu2V2O7 (Fd-3m): ordered moment 0.97 μB (powder, for V, 5 K, SQUID saturation moment per V).", "Measured on Lu2V2O7 (Fd-3m): ordered moment 0.95 μB (powder, for V, 5 K, SQUID saturation moment per V)."], "ground_state": {"method": "r²SCAN+U", "program": "dft", "energy_above_hull_meV_per_atom": 58, "band_gap_eV": 0.67, "magnetic_order": "ferromagnetic", "kind_of_order_is_decided_in_this_method": false}, "notes_on_the_results": {"notes": ["Both edges belong to the majority spin.", "The remaining notes are on the crystal's structure and ground state.", "The crystal's relaxation began in space group C2/m with 11 atoms in the primitive cell, and didn't keep that symmetry.", "Another structure of this formula, one from the Materials Project in space group Fd-3m, lies 23 meV per atom below the crystal.", "The magnetic order is undecided, since the lowest states are too close to rank with confidence.", "The gap depends on the order: in r²SCAN+U and on the same k-points, another state, with opposed spins and no net moment, has a gap that is 0.13 eV wider."]}, "run_times": {"this_property": ["HSE06 single point with band energies (22 atoms, 24 k-points, bands at 9 k-points, spin-polarised): 3.2 min on 16 vCPUs (AMD EPYC)."]}}